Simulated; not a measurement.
{"formula": "Mg2CdO3", "space_group": "Cc", "property": "electric field gradients and quadrupole couplings", "method": {"name": "r²SCAN", "program": "dft", "known_error": "In our tests on 74 crystals, 83 quadrupole couplings of various elements lay typically 10% from the measured ones, and within 25% four times in five, though small ones can be far off."}, "notes": ["The gradients are for atoms at rest. Vzz is the tensor's principal value of largest size. A coupling is the size of eQVzz/h, for the isotope's tabulated quadrupole moment Q (Stone, IAEA, INDC(NDS)-0833, 2021). A site's number counts its element's sites in the structure's order.", "The remaining notes are on the crystal's structure and ground state.", "The gap of an oxide of Zn, Cd, In or tetravalent Sn in r²SCAN is often half the real one."], "caution": "The crystal's structure or ground state is in some doubt; see the notes after the results.", "structure": {"cell": {"a": 5.773, "b": 10.069, "c": 5.73, "beta": 108.78}, "sites": [["Mg", "4a", 0, 0.0827, 0], ["Mg", "4a", 0.0006, 0.2448, 0.4994], ["Cd", "4a", 0.0028, 0.4135, 0.0071], ["O", "4a", 0.3568, 0.0992, 0.1043], ["O", "4a", 0.362, 0.2666, 0.6335], ["O", "4a", 0.4041, 0.4187, 0.1359]], "relaxed_in": "r²SCAN", "starting_structure": "a calculated one from the Alexandria database"}, "values": {"sites": {"Mg1": {"Vzz_1e21_V_per_m2": -0.61, "asymmetry": 0.3, "Vzz_axis": "at 58° to its shortest bond (to O)", "isotope": "25Mg", "quadrupole_coupling_size_MHz": 2.95, "highest_NQR_line_MHz": 0.868}, "Mg2": {"Vzz_1e21_V_per_m2": 0.49, "asymmetry": 0.47, "Vzz_axis": "at 57° to its shortest bond (to O)", "isotope": "25Mg", "quadrupole_coupling_size_MHz": 2.33, "highest_NQR_line_MHz": 0.674}, "Cd": {"Vzz_1e21_V_per_m2": 2.69, "asymmetry": 0.36}, "O1": {"Vzz_1e21_V_per_m2": -3.84, "asymmetry": 0.4, "isotope": "17O", "quadrupole_coupling_size_MHz": 2.38, "highest_NQR_line_MHz": 0.694}, "O2": {"Vzz_1e21_V_per_m2": 3.51, "asymmetry": 0.29, "isotope": "17O", "quadrupole_coupling_size_MHz": 2.17, "highest_NQR_line_MHz": 0.641}, "O3": {"Vzz_1e21_V_per_m2": 3.95, "asymmetry": 0.12, "isotope": "17O", "quadrupole_coupling_size_MHz": 2.44, "highest_NQR_line_MHz": 0.731}}}, "ground_state": {"method": "r²SCAN", "program": "dft", "energy_above_hull_meV_per_atom": 126, "magnetic_order": "none"}, "notes_on_the_results": {"notes": ["The remaining notes are on the crystal's structure and ground state.", "Another structure of this formula, one from OQMD in space group P-3m1, lies 72 meV per atom below the crystal."]}, "run_times": {"this_property": ["r²SCAN single point with electric field gradients (12 atoms, 294 k-points): 23 s on 4 vCPUs (AMD EPYC)."]}}